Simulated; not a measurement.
{"formula": "Sr2LaPaO6", "space_group": "P2_1/c", "property": "spin–orbit splittings at the band edges", "method": {"name": "r²SCAN with spin–orbit coupling", "program": "dft", "known_error": "In our tests on 11 semiconductors with no atom heavier than tellurium, r²SCAN's split-off energies were typically 5% under the measured ones (in Carrier and Wei, arXiv:cond-mat/0403409), while its gaps are usually too narrow, and its spin splittings have had only one test against measurement (Sakano et al., arXiv:1205.3005)."}, "notes": ["The bands, and so the gap, were made self-consistent with spin–orbit coupling, with no atom moved.", "The crystal has an inversion, which with time reversal keeps every level twofold, so no band's spins are split.", "Coordinates of k are in the reciprocal axes of the conventional cell.", "The remaining notes are on the crystal's structure and ground state.", "Few compounds of Pa have been made, so a missing competing phase is likelier than usual.", "Where empty 5f levels set the gap, that in r²SCAN can be far narrower than a hybrid functional's, and we haven't tested it against measurement.", "With spin–orbit coupling a gap in r²SCAN is usually too narrow, so it needn't be nearer the real one than the gap without."], "values": {"r²SCAN_gap_without_the_coupling_eV": 3.85, "r²SCAN_gap_with_the_coupling_eV": 3.5, "valence_top_at": "Γ", "conduction_bottom_at": "zone-boundary point k = (0.5, 0, 0)", "valence_spin_splitting_meV": 0, "valence_spin_splitting_coefficient_α_eV_Å": 0, "conduction_spin_splitting_meV": 0, "conduction_spin_splitting_coefficient_α_eV_Å": 0}, "structure": {"cell": {"a": 6.068, "b": 6.265, "c": 10.615, "beta": 124.78}, "sites": [["Sr", "4e", 0.2324, 0.0484, 0.7466], ["La", "2a", 0, 0, 0], ["Pa", "2d", 0.5, 0, 0.5], ["O", "4e", 0.1524, 0.1851, 0.4432], ["O", "4e", 0.2455, 0.7136, 0.4295], ["O", "4e", 0.3825, 0.0568, 0.2647]], "relaxed_in": "r²SCAN", "starting_structure": "a calculated one from the Alexandria database"}, "ground_state": {"method": "r²SCAN", "program": "dft", "energy_above_hull_meV_per_atom": 6, "magnetic_order": "none"}, "notes_on_the_results": {"notes": ["Without the coupling, neither edge is a threefold level that lies clear of the other bands, so no split-off energy is given."]}, "run_times": {"this_property": ["r²SCAN+SOC single point with band energies (20 atoms, 36 k-points, with a search for the band edges over many further k-points): 38 s on 16 vCPUs (Intel Xeon)."]}}